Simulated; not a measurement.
{"formula": "Nb12CuSn3", "space_group": "Pmmm", "property": "plasma frequency and Fermi velocity", "method": {"name": "r²SCAN", "program": "The DFT code and BoltzTraP2 26.3.1", "known_error": "In our tests on 28 metals, its plasma frequencies missed the measured ones by 13% in the median and were mostly too high, most of all in the magnets Fe and FeSn, at 1.7 and 2.6 times the measured."}, "notes": ["BoltzTraP2 interpolated the bands from 2197 irreducible k-points. The sums over the Fermi surface are at 300 K, without spin–orbit coupling. The plasma frequency is Drude's, unscreened. All electrons are taken to have one mean free path λ, which isn't calculated. Correlations that make electrons heavier are left out."], "structure": {"cell": {"a": 5.246, "b": 5.262, "c": 10.523}, "sites": [["Nb", "2m", 0, 0.2598, 0], ["Nb", "2n", 0, 0.244, 0.5], ["Nb", "2s", 0.5, 0, 0.1172], ["Nb", "2s", 0.5, 0, 0.3707], ["Nb", "4x", 0.2519, 0.5, 0.2419], ["Cu", "1f", 0.5, 0.5, 0], ["Sn", "1h", 0.5, 0.5, 0.5], ["Sn", "2q", 0, 0, 0.2499]], "relaxed_in": "r²SCAN", "starting_structure": "a calculated one from the Alexandria database"}, "values": {"plasma_frequency_eV": 2.6, "rms_fermi_velocity_1e5_m_per_s": 1.96, "resistivity_times_mean_free_path_1e-16_ohm_m2": 15.5, "lowest_plasma_frequency_eV": 2.44, "highest_plasma_frequency_eV": 2.79, "resistivity_times_mean_free_path_along_best_axis_1e-16_ohm_m2": 14.1, "resistivity_times_mean_free_path_along_worst_axis_1e-16_ohm_m2": 17.2}, "ground_state": {"method": "r²SCAN", "program": "dft", "energy_above_hull_meV_per_atom": 45, "magnetic_order": "none"}, "notes_on_the_results": {"notes": ["The plasma frequency is 2.79 eV along a, 2.57 along b and 2.44 along c, with a root mean square of 2.60. On their own k-mesh, these sums have 1.22 states per eV and atom at the Fermi level.", "The resistivity times λ is 14.1 × 10⁻¹⁶ Ω m² along a, 15.7 along b and 17.2 along c, with a harmonic mean of 15.5."]}, "run_times": {"this_property": ["r²SCAN single point with band energies, 11 runs (16 atoms, 180 k-points): from 13 s (bands at 60 k-points) to 87 s (bands at 855 k-points) on 16 vCPUs, summing to 9.5 min.", "BoltzTraP2, band interpolation and Boltzmann transport, 5 runs (16 atoms, 14 bands): from 3 s (60 irreducible k-points) to 30 s (2,197 irreducible k-points) on 4 vCPUs (AMD EPYC), summing to 47 s.", "Together these used 2.6 vCPU-hours."]}}